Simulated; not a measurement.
{"formula": "SrLa2RhO6", "space_group": "P2_1/c", "property": "band gap and magnetic moments under pressure", "method": {"name": "r²SCAN, from cells of slightly less and more volume with the shape and atoms relaxed, at 0 K", "program": "dft", "known_error": "In our tests of r²SCAN on nine mostly stiff crystals without moments, the gap's dE/d ln V was on average 1.0 eV from the measured one and its dE/dP 7 meV per GPa, though a soft crystal's error per GPa can be many times that, and those tests say nothing of a magnet's slopes."}, "notes": ["The remaining notes are on the crystal's structure and ground state.", "r²SCAN can choose the wrong magnetic order, or give one to a crystal that really has none."], "caution": "The crystal's structure or ground state is in some doubt; see the notes after the results.", "structure": {"cell": {"a": 5.721, "b": 6.115, "c": 10.143, "beta": 125.21}, "sites": [["La", "4e", 0.2246, 0.0587, 0.7463], ["Sr", "2a", 0, 0, 0], ["Rh", "2d", 0.5, 0, 0.5], ["O", "4e", 0.1647, 0.1755, 0.4465], ["O", "4e", 0.2498, 0.721, 0.4193], ["O", "4e", 0.4077, 0.0632, 0.2809]], "relaxed_in": "r²SCAN", "starting_structure": "a guess, made by putting other elements into a known structure and scaling its cell"}, "values": {"gap_slope_with_pressure_meV_per_GPa": -12.7, "gap_slope_with_log_volume_eV": 1.72, "least_direct_gap_slope_with_log_volume_eV": 1.05, "log_moment_slope_with_log_volume": 0.13, "hydrostatic_bulk_modulus_GPa": 136}, "ground_state": {"method": "r²SCAN", "program": "dft", "energy_above_hull_meV_per_atom": 68, "band_gap_eV": 0.25, "magnetic_order": "ferromagnetic"}, "notes_on_the_results": {"notes": ["With 1% less and more volume (steps of 0.01 in ln V), and the shape and atoms relaxed, in the same magnetic order, the pressure changes by +1.39 and −1.32 GPa, which is a bulk modulus of 136 GPa. Each 1% of volume changes a by 0.32%, b by 0.21% and c by 0.44%, and the angles too.", "The r²SCAN gap changes by −18 meV when squeezed and by +17 meV when stretched, so dE/d ln V is 1.72 eV and dE/dP is −12.7 meV per GPa.", "The least direct gap changes by −11 meV when squeezed and by +10 meV when stretched, so its dE/d ln V is 1.05 eV and its dE/dP is −7.7 meV per GPa.", "The integral of the spin density's size, which is 0.11 μB per atom, changes by −0.13% when squeezed and by +0.13% when stretched, so d ln m/d ln V is 0.13. The net moment doesn't change.", "The remaining notes are on the crystal's structure and ground state.", "The crystal's relaxation moved far from the starting structure.", "Without a U, the gap in r²SCAN of a compound with moments on an open d shell can be several times too narrow.", "The ground state leaves out spin–orbit coupling, which is strong on Rh, and can change or remove the moments, and with them the order and any gap."]}, "run_times": {"this_property": ["r²SCAN relaxation in a fixed cell, 9 runs (20 atoms, 140 k-points, spin-polarised): from 23 s (2 steps) to 95 s (5 steps) on 16 vCPUs, summing to 7.8 min.", "r²SCAN single point with band energies, 3 runs (20 atoms, 140 k-points, bands at 162 k-points, spin-polarised): 39 to 68 s each on 16 vCPUs (Intel Xeon), summing to 2.9 min.", "Together these used 2.9 vCPU-hours."]}}